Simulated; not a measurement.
{"formula": "Ag14AuZn", "space_group": "Amm2", "property": "orbital make-up of the electronic states", "method": {"name": "r²SCAN, with Löwdin's projections of the states", "program": "our DFT code", "known_error": "In our tests on 61 crystals, our DFT code and VASP agreed within 0.05 eV on a centre and 1 point on a share nine times in ten, but another choice of orbitals often changes a share by 10 to 60% of itself, and typically moves a centre by 0.1 eV, or by 0.3 for an early metal's d and 0.7 for a metal's p."}, "notes": ["Our DFT code projects the states on free atoms' orbitals, made orthogonal by Löwdin's method, and our own script averages over energy, so counts and shares are approximate.", "A shell's centre is the mean energy of the middle 80% of its filled states, over all its element's atoms, and its marks are the means around their 10% and 90% points. Its count includes its share of the bonds, so a formally empty shell has one too.", "In our tests against measurement (in arXiv:1505.05245 and arXiv:2007.11150), r²SCAN put the d states of Zn and Cd 1.6 to 3.2 eV too high.", "Energies are from the Fermi level, and states are counted down to −12 eV, or −17 for Zn 3d. A shell may have gaps between its marks, so its centre is a mean and needn't be a level. Weight in a distant band can pull a mark far out, and the centre too.", "Densities of states are of both spins, and are converged to about 5%, except beside narrow peaks and in dips. Those at the Fermi level are averaged over about 0.1 eV, so beside a steep edge they take in its tail.", "These states are calculated without spin–orbit coupling, which would split Au 5d."], "caution": "Some of these results are doubtful; see the notes after them.", "structure": {"cell": {"a": 9.475, "b": 5.751, "c": 10.048}, "sites": [["Ag", "2a", 0, 0, 0], ["Ag", "2a", 0, 0, 0.4992], ["Ag", "4c", 0.2479, 0, 0.6652], ["Ag", "4c", 0.2517, 0, 0.1665], ["Ag", "4d", 0, 0.2491, 0.2506], ["Ag", "4e", 0.5, 0.2499, 0.5819], ["Ag", "8f", 0.2529, 0.248, 0.4151], ["Au", "2b", 0.5, 0, 0.831], ["Zn", "2b", 0.5, 0, 0.3307]], "relaxed_in": "r²SCAN", "starting_structure": "a calculated one from the Alexandria database"}, "values": {"filled_shells": {"Ag 4d": {"electrons_per_atom": 9.9, "centre_eV": -4.82, "lower_mark_eV": -6.3, "upper_mark_eV": -3.4}, "Au 5d": {"electrons_per_atom": 9.8, "centre_eV": -4.5, "lower_mark_eV": -6.3, "upper_mark_eV": -3.1}, "Zn 3d": {"electrons_per_atom": 10.0, "centre_eV": -7.65, "lower_mark_eV": -7.7, "upper_mark_eV": -7.1}}, "states_at_the_fermi_level_per_eV_per_atom": 0.26, "mean_states_per_eV_per_atom_in_ranges_from_the_fermi_level": {"−1.5 to 0 eV": 0.24, "−0.3 to 0 eV": 0.22, "0 to 0.3 eV": 0.28, "0 to 1.5 eV": 0.26}, "shares_at_the_fermi_level_percent": {"Ag 4d": 13, "Au 5d": 2, "the rest": 85}, "states_at_the_fermi_level_per_eV_per_atom_of_its_element": {"Ag 4d": 0.038, "Au 5d": 0.073, "Zn 3d": 0.004}}, "ground_state": {"method": "r²SCAN", "program": "our DFT code", "energy_above_hull_meV_per_atom": 14, "magnetic_order": "none"}, "notes_on_the_results": {"notes": ["Within 1.5 eV of the Fermi level the density of states, per eV and atom and averaged over about 0.1 eV, is highest (0.30) at +0.05 eV. Within 1.5 eV of the Fermi level it is lowest (0.18) at −0.25 eV.", "The rest of the states lies in shells that aren't named, such as most elements' outer s, or in no orbital, as between the atoms. At the Fermi level it is so large that the named shells are a poor description. Most metals' empty p shells aren't projected on, so their neighbours' counts and shares take in part of that weight."]}, "run_times": {"this_property": ["Our DFT code, r²SCAN single point with density of states (16 atoms, 196 k-points, 1,183-point k-mesh for the density of states): 3.4 min on 16 vCPUs (Intel Xeon)."]}}